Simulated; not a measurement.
{"formula": "Ba5ZnIn4", "space_group": "P4/mmm", "property": "electric field gradients and quadrupole couplings", "method": {"name": "r²SCAN", "program": "dft", "known_error": "In our tests on 74 crystals, 83 quadrupole couplings of various elements lay typically 10% from the measured ones, and within 25% four times in five, though small ones can be far off."}, "notes": ["Spin–orbit coupling is left out, which can move the gradients at and beside In. In our tests it moved some heavy elements' by next to nothing, and Bi's in Bi₂Se₃ by over half."], "caution": "Some of these results are doubtful; see the notes after them.", "structure": {"cell": {"a": 4.206, "c": 21.389}, "sites": [["Ba", "1a", 0, 0, 0], ["Ba", "2g", 0, 0, 0.2028], ["Ba", "2g", 0, 0, 0.4056], ["Zn", "1d", 0.5, 0.5, 0.5], ["In", "2h", 0.5, 0.5, 0.1011], ["In", "2h", 0.5, 0.5, 0.3043]], "relaxed_in": "r²SCAN", "starting_structure": "a calculated one from the Alexandria database"}, "values": {"sites": null}, "ground_state": {"method": "r²SCAN", "program": "dft", "energy_above_hull_meV_per_atom": 64, "magnetic_order": "none"}, "notes_on_the_results": {"notes": ["The gradients are for atoms at rest. Vzz is the tensor's principal value of largest size, in 10²¹ V/m², and η its asymmetry. C_Q is the size of eQVzz/h, for ¹¹⁵In, which has spin 9/2 and Q = +772 mb (Stone, IAEA, INDC(NDS)-0833, 2021). A site's number counts its element's sites in the structure's order. None is given as a value, since a gradient at In didn't settle.", "The gradient at In1 didn't settle, since its Vzz of about −0.07 changes by 0.05 on a coarser mesh of k-points.", "At In2, Vzz = −4.09 along c and η = 0, so ¹¹⁵In has C_Q = 76.4 MHz and its highest NQR line at 12.7 MHz.", "By Löwdin's projections, In2's p orbital along the axis of Vzz holds 0.75 electrons, and the two across it 0.64 each on average. These counts move charge from anions to cations, so they compare only between sites with like neighbours, and to about 0.03 electron. In our tests an imbalance of under 0.2 electron followed the gradient poorly.", "Vzz at other sites: Ba1 −1.78, Ba2 −0.90, Ba3 −0.16, Zn +0.86.", "At another element's site that isn't called unsure, a coarser mesh of k-points may change the gradient by up to a quarter, or by 0.04 × 10²¹ V/m² where it is small."]}, "run_times": {"this_property": ["r²SCAN single point with electric field gradients, 2 runs (10 atoms): 12 s (484 k-points) and 18 s (1,176 k-points) on 16 vCPUs (AMD EPYC).", "r²SCAN single point (10 atoms, 256 k-points): 35 s on 4 vCPUs (AMD EPYC).", "Together these used 10 vCPU-minutes."]}}